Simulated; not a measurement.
{"formula": "RbY(TeO3)2", "space_group": "Pnma", "property": "relaxed structure and ground state", "method": {"name": "r²SCANh", "program": "dft", "in_general": "The crystal is relaxed with density functional theory in a plane-wave PAW code, using r²SCANh, a hybrid of r²SCAN with a tenth of exact exchange, with spin. DFT starts from a learned potential's guess (PET-MAD or PET-OMat) where that lies near the starting structure, and from the starting structure too where the guess goes far. A few collinear magnetic orders are tried wherever a moment survives, and the relaxation keeps the starting symmetry unless such an order lowers it. All this is at 0 K, for perfectly ordered crystals, without zero-point energy, spin–orbit coupling, a Hubbard U or long-range dispersion forces. Here r²SCAN relaxes each crystal first and searches its magnetic orders. r²SCANh then relaxes it again on a coarser k-mesh, and its energy is corrected to the usual mesh by the change that r²SCAN shows between the two. That leaves an error of about 2 meV per atom in an insulator, and up to 20 in a metal. Where both functionals give a crystal no moments and a gap of over 0.15 eV, and r²SCAN shows that the coarser mesh displaces its structure, that is corrected in the same way."}, "structure": {"cell": {"a": 13.815, "b": 6.047, "c": 8.668}, "sites": [["Rb", "4c", 0.1334, 0.25, 0.0039], ["Y", "4c", 0.4071, 0.25, 0.7882], ["Te", "4c", 0.1957, 0.25, 0.5069], ["Te", "4c", 0.4239, 0.25, 0.2165], ["O", "4c", 0.327, 0.25, 0.5579], ["O", "4c", 0.4778, 0.25, 0.0208], ["O", "8d", 0.0076, 0.5148, 0.7997], ["O", "8d", 0.1984, 0.0135, 0.3706]], "relaxed_in": "r²SCANh", "starting_structure": "a measured one from the Crystallography Open Database", "before_relaxation": {"space_group": "Pnma", "cell": {"a": 13.728, "b": 6.041, "c": 8.632}, "sites": [["Rb", "4c", 0.1349, 0.25, 0.0065], ["Y", "4c", 0.4079, 0.25, 0.7876], ["Te", "4c", 0.1952, 0.25, 0.5048], ["Te", "4c", 0.4224, 0.25, 0.2177], ["O", "4c", 0.3275, 0.25, 0.5574], ["O", "4c", 0.4779, 0.25, 0.0215], ["O", "8d", 0.0092, 0.5141, 0.8013], ["O", "8d", 0.1981, 0.0138, 0.3682]]}}, "values": {"volume_Å3_per_atom": 18.1, "density_g_per_cm3": 4.82, "formation_energy_eV_per_atom": -2.029, "band_gap_eV": 4.23, "least_direct_gap_eV": 4.23, "magnetic_order": "none"}, "measured": ["Measured at 298 K: a = 13.728 Å, b = 6.041 Å and c = 8.632 Å (Kim et al., Inorganic Chemistry, 2014; COD 4341955). The relaxed volume is 1.1% larger. In the measured cell, the relaxed fractional coordinates put every atom within 0.03 Å of its measured place."], "notes_on_the_results": {"notes": ["Relaxed RbY(TeO₃)₂: space group Pnma, 40 atoms in the primitive cell, 18.10 Å³ per atom, 4.82 g/cm³", "Neighbours: Rb has 10 O (8 at 2.95 to 3.11 and 2 at 3.60 Å) [1 more O at 4.27 Å]. Y has 6 O at 2.24 to 2.28 Å [YO₆ octahedron]. Te1 and Te2 have 3 O at 1.85 to 1.87 Å [TeO₃ trigonal pyramid]. O1 and O3 have 1 Te at 1.85 to 1.87 Å, 1 Y at 2.25 to 2.28 Å and 2 Rb at 2.95 to 3.11 Å. O2 has 1 Te at 1.85 Å and 1 Y at 2.24 Å. O4 has 1 Te at 1.86 Å, 1 Y at 2.27 Å and 2 Rb at 3.05 and 3.60 Å. The shortest Rb–Te distance is 3.78 Å and Rb–Y 3.94 Å.", "Formation energy: −2.029 eV per atom, from bcc Rb (space group Im-3m), hcp Y (space group P6_3/mmc, ferromagnetic in the lowest state that our search found in r²SCANh, unlike the real metal; the moments lower it by about 75 meV per atom), trigonal Te (space group P3_121) and O₂ molecules.", "Magnetism: no moments.", "r²SCAN had relaxed the crystal to 18.18 Å³ per atom.", "Band gap (r²SCANh): 4.23 eV, direct, at Γ. On this structure r²SCAN's gap is 3.54 eV, and direct."]}, "run_times": {"this_calculation": ["The learned potential PET-MAD, first guess at the structure, which DFT may not use (40 atoms): 11 s on 4 vCPUs (Intel Xeon).", "r²SCAN single point, 3 runs (40 atoms): from 16 s (12 k-points, spin-polarised) to 18 s (60 k-points) on 16 vCPUs, summing to 51 s.", "r²SCAN single point (40 atoms, 6 k-points): 24 s on 4 vCPUs (Intel Xeon).", "r²SCAN relaxation (40 atoms, 12 k-points, 6 steps): 13 s on 16 vCPUs (AMD EPYC).", "r²SCANh relaxation (40 atoms, 6 k-points, 5 steps): 1.7 min on 16 vCPUs (AMD EPYC).", "r²SCAN single point with band energies, 2 runs (40 atoms, 12 k-points): 7 s (bands at 7 k-points) and 26 s (bands at 80 k-points) on 16 vCPUs (AMD EPYC).", "r²SCANh single point (40 atoms, 8 k-points): 15 s on 32 vCPUs (AMD EPYC).", "Together these used 63 vCPU-minutes."]}}